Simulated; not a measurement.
{"formula": "C8H12O4", "space_group": "P-1", "property": "pair of antisites", "of": {"defect": "C and O on each other's sites", "ends_as": "another defect, in which an exchanged atom lies far from the site that it was given", "charge": 0}, "method": {"name": "r²SCAN+rVV10 supercell, relaxed in a fixed cell", "program": "dft", "known_error": "It wasn't checked against measurement; in our tests larger cells changed it by up to 0.52 eV, and may change it by more where the two atoms aren't neighbours or leave their sites."}, "notes": ["Two nearby atoms of unlike elements, from among C and O, were exchanged in a supercell of 120 atoms that repeats every 9.7 Å, and all atoms were relaxed in the fixed cell.", "Only the neutral defect was calculated, though in a crystal with a gap a charged one may cost less.", "An element's sites are numbered in the order in which the structure lists them.", "The remaining notes are on the crystal's structure and ground state.", "In a crystal of molecules, the gap in r²SCAN+rVV10 was typically 35 to 45% narrower than by G₀W₀ in our tests."], "caution": "The crystal's structure or ground state is in some doubt; see the notes after the results.", "values": {"energy_to_exchange_two_nearby_atoms_eV": 0.94}, "structure": {"cell": {"a": 5.651, "b": 5.908, "c": 6.175, "alpha": 92.59, "beta": 111.23, "gamma": 100.25}, "sites": [["C", "2i", 0.0915, 0.2331, 0.4637], ["C", "2i", 0.1654, 0.2293, 0.8833], ["C", "2i", 0.1913, 0.8759, 0.654], ["C", "2i", 0.2453, 0.1421, 0.6877], ["H", "2i", 0.041, 0.8312, 0.1538], ["H", "2i", 0.2088, 0.4182, 0.9104], ["H", "2i", 0.2701, 0.8109, 0.8227], ["H", "2i", 0.2766, 0.165, 0.0438], ["H", "2i", 0.2903, 0.8237, 0.5426], ["H", "2i", 0.4615, 0.6336, 0.322], ["O", "2i", 0.1973, 0.3938, 0.3921], ["O", "2i", 0.4855, 0.7766, 0.253]], "relaxed_in": "r²SCAN+rVV10", "starting_structure": "a measured one from the Crystallography Open Database"}, "ground_state": {"method": "r²SCAN+rVV10", "program": "dft", "energy_above_hull_meV_per_atom": 175, "magnetic_order": "none"}, "notes_on_the_results": {"notes": ["The cheapest pair is C2–O2 (2.41 Å), whose exchange takes 0.94 eV.", "The exchanged O ends 0.9 Å from the site that it was given, so the energy is that of what the swap turns into, and not of a plain pair of antisites. The distances that shorten by 0.4 Å or more, to under 3.6 Å, are 1 C–H from 2.64 to 1.08 Å, 1 H–O from 2.45 to 1.79 Å, 1 O–O from 3.46 to 2.76 Å, 1 C–O from 3.66 to 3.10 Å, 1 C–O from 4.06 to 3.32 Å, 1 C–O from 3.75 to 3.33 Å and 39 more, which may include new bonds. In all, 1 O and 3 H move by 0.7 to 2.5 Å.", "The crystal's gap in r²SCAN+rVV10 is 3.65 eV, and the swap leaves 2.0 empty states in it, about 3.3 eV above the valence band.", "A learned potential (PET-OMat) gave DFT its first guess. It also pushed the atoms around this pair to look for other minima, and the lowest that it reached in that way led DFT to the same energy as another starting structure. Further pairs were relaxed only with that potential, which puts C2–O1 (3.39 Å), C2–O1 (3.18 Å), C3–O1 (2.39 Å) and 5 more higher, though it can misrank them, but can't rule out C3–O2 (2.38 Å). The relaxation kept any symmetry that the pair has, which may be all that stops its atoms from going back.", "The remaining notes are on the crystal's structure and ground state.", "Its volume ends 8% smaller than in the measured structure from which it began. The calculation leaves out thermal and zero-point expansion.", "Another structure of this formula, in space group P2_1/c, made of separate C₄H₆O₂ molecules, lies 16 meV per atom below the crystal."]}, "run_times": {"this_property": ["The learned potential PET-OMat, relaxations of a supercell with an antisite pair (120 atoms, 10 defect positions): 12 min on 16 vCPUs (AMD EPYC).", "r²SCAN+rVV10 relaxation in a fixed cell, 3 runs (120 atoms, 8 k-points): from 31 s to 42 s (both of those: 9 steps) on 16 vCPUs, summing to 1.9 min.", "r²SCAN+rVV10 single point, 6 runs: from 5 s (24 atoms, 90 k-points) to 37 s (120 atoms, 8 k-points, spin-polarised) on 16 vCPUs (Intel Xeon), summing to 2.7 min.", "r²SCAN+rVV10 single point (24 atoms, 40 k-points): 6 s on 4 vCPUs (Intel Xeon).", "Together these used 4.5 vCPU-hours.", "Its runs, timed or not, include those on the perfect crystal."]}}